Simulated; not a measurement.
{"formula": "Ba4As2O", "space_group": "I4/mmm", "property": "electronic permittivity and Born charges", "method": {"name": "HSE06 perturbation theory, with the ions held, on the structure from r²SCAN+rVV10", "program": "dft", "known_error": "In our tests of HSE06 on 19 crystals without moments, the electronic permittivity was typically 2% from the measured one, and at worst 35% too low."}, "caution": "Some of these results are doubtful; see the notes after them.", "values": {"electronic_permittivity": null, "refractive_index": null, "principal_refractive_indices": null, "birefringence": null, "reflectance_below_the_gap": null, "electronic_polarisability_Å3_per_formula_unit": null, "electronic_permittivity_tensor": null, "born_charges_e": null}, "structure": {"cell": {"a": 5.134, "c": 17.242}, "sites": [["Ba", "4c", 0, 0.5, 0], ["Ba", "4e", 0, 0, 0.175], ["As", "4e", 0, 0, 0.364], ["O", "2a", 0, 0, 0]], "relaxed_in": "r²SCAN+rVV10", "starting_structure": "a calculated one from the Materials Project"}, "ground_state": {"method": "r²SCAN+rVV10", "program": "dft", "energy_above_hull_meV_per_atom": 0, "magnetic_order": "none"}, "notes_on_the_results": {"notes": ["The numbers that follow are only as calculated, and are too unsure to count as results. The response to a field didn't converge with the k-points of our usual mesh, nor with those of a finer one.", "Electronic permittivity ε∞, with the ions held: 7.40 in the plane of a and b and 6.95 along c, with a mean of 7.25. Well below the gap and above the vibrations, the mean gives a refractive index of 2.692, and the birefringence is 0.083, with the lower index for a field along c.", "Born charges in e, as means over directions: Ba1 +2.61 (principal values +2.24, +2.76 and +2.84), Ba2 +2.56, As −3.59, O −3.16 (principal values −3.42, −3.42 and −2.66).", "Where the gap without exact exchange is narrow or closed, as it is here, HSE06's electronic permittivity can be far off.", "The structure's stability wasn't tested in HSE06. In r²SCAN+rVV10 a vibration at Γ is imaginary, at 94i cm⁻¹.", "The remaining notes are on the crystal's structure and ground state.", "At its size, the gap in r²SCAN+rVV10 is typically 20 to 40% too narrow, by our tests, and can be under half the real one."]}, "run_times": {"this_property": ["HSE06 single point (7 atoms, 36 k-points): 37 s on 16 vCPUs (AMD EPYC).", "HSE06 DFPT permittivity and Born charges with their ground state (7 atoms, 36 k-points): 5.4 min on 16 vCPUs (AMD EPYC).", "HSE06 DFPT permittivity and Born charges with their ground state (7 atoms, 147 k-points): 14 min on 32 vCPUs (AMD EPYC).", "Together these used 9.1 vCPU-hours."]}}